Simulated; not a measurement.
{"formula": "Nb3Ir4Ga", "space_group": "P4/mmm", "property": "electric field gradients and quadrupole couplings", "method": {"name": "r²SCAN", "program": "dft", "known_error": "These runs use's own PAW data, which differ from the ground state's."}, "notes": ["The gradients are for atoms at rest. Vzz is the tensor's principal value of largest size. A coupling is the size of eQVzz/h, for the isotope's tabulated quadrupole moment Q (Stone, IAEA, INDC(NDS)-0833, 2021). A site's number counts its element's sites in the structure's order.", "Spin–orbit coupling is left out, which can move the gradients at and beside Ir. In our tests it moved some heavy elements' by next to nothing, and Bi's in Bi₂Se₃ by over half."], "caution": "Some of these results are doubtful; see the notes after them.", "structure": {"cell": {"a": 2.88, "c": 14.783}, "sites": [["Nb", "1a", 0, 0, 0], ["Nb", "2g", 0, 0, 0.2602], ["Ir", "2h", 0.5, 0.5, 0.1292], ["Ir", "2h", 0.5, 0.5, 0.3895], ["Ga", "1b", 0, 0, 0.5]], "relaxed_in": "r²SCAN", "starting_structure": "a calculated one from the Alexandria database"}, "values": {"sites": {"Nb1": {"Vzz_1e21_V_per_m2": null}, "Nb2": {"Vzz_1e21_V_per_m2": -0.69, "asymmetry": 0.0, "isotope": "93Nb", "quadrupole_coupling_size_MHz": 5.3, "highest_NQR_line_MHz": 0.884}, "Ir1": {"Vzz_1e21_V_per_m2": 6.08, "asymmetry": 0.0, "Vzz_axis": "along c", "isotope": "191Ir", "quadrupole_coupling_size_MHz": 120, "highest_NQR_line_MHz": 60.0}, "Ir2": {"Vzz_1e21_V_per_m2": 6.94, "asymmetry": 0.0, "Vzz_axis": "along c", "isotope": "191Ir", "quadrupole_coupling_size_MHz": 137, "highest_NQR_line_MHz": 68.5}, "Ga": {"Vzz_1e21_V_per_m2": -2.01, "asymmetry": 0.0, "isotope": "69Ga", "quadrupole_coupling_size_MHz": 8.3, "highest_NQR_line_MHz": 4.15}}}, "ground_state": {"method": "r²SCAN", "program": "dft", "energy_above_hull_meV_per_atom": 35, "magnetic_order": "none"}, "notes_on_the_results": {"notes": ["In 10²¹ V/m², Vzz comes out as −0.07 (asymmetry 0.00) at Nb1. That isn't given as a value, since it changes much with the k-points.", "At Ir1, a coarser mesh of k-points changes the gradient by 6%.", "By Löwdin's projections in the DFT code, Ir1's d orbitals hold 7.91 electrons, and dxy + dx²−y² − (dxz + dyz)/2 − dz² is −0.01, with z along the axis of Vzz; Ir2's d orbitals hold 8.02 electrons, and dxy + dx²−y² − (dxz + dyz)/2 − dz² is −0.04, with z along the axis of Vzz. These counts move charge from anions to cations, so they compare only between sites with like neighbours, and to about 0.03 electron. A positive imbalance makes Vzz more positive, but uneven p orbitals, which aren't counted, often outweigh it.", "The gradient at Ir1 and Ir2 is less sure than the known error says.", "At Nb2 and Ga, a coarser mesh of k-points may change the gradient by up to a quarter, or by 0.04 × 10²¹ V/m² where it is small."]}, "run_times": {"this_property": ["r²SCAN single point with electric field gradients (8 atoms, 3,136 k-points): 1.7 min on 4 vCPUs (Intel Xeon).", "r²SCAN single point with electric field gradients on a coarser k-mesh as a check (8 atoms, 1,452 k-points): 24 s on 4 vCPUs (Intel Xeon).", "r²SCAN single point (8 atoms, 864 k-points): 22 s on 4 vCPUs (AMD EPYC).", "Together these used 10 vCPU-minutes."]}}